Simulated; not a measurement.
{"formula": "C4H6Mn2O6", "space_group": "P2_1/c", "property": "band gap and magnetic moments under pressure", "method": {"name": "r²SCAN+U+rVV10 (U = 1.7 eV on Mn), from cells of slightly less and more volume with the shape and atoms relaxed, at 0 K", "program": "dft", "known_error": "In our tests of r²SCAN on nine mostly stiff crystals without moments, the gap's dE/d ln V was on average 1.0 eV from the measured one and its dE/dP 7 meV per GPa, though a soft crystal's error per GPa can be many times that, and those tests say nothing of a magnet's slopes."}, "notes": ["The remaining notes are on the crystal's structure and ground state.", "In our tests on oxides of divalent Mn or Ni, the gap in r²SCAN with a U was mostly too narrow, by up to 1.8 eV.", "r²SCAN+U+rVV10 can choose the wrong magnetic order, or give one to a crystal that really has none."], "caution": "Some of these results are doubtful; see the notes after them.", "structure": {"cell": {"a": 7.911, "b": 7.407, "c": 5.836, "beta": 92.06}, "sites": [["Mn", "4e", 0.0267, 0.1017, 0.2571], ["H", "4e", 0.194, 0.6851, 0.9247], ["H", "4e", 0.4357, 0.6917, 0.55], ["H", "4e", 0.4926, 0.5297, 0.7585], ["C", "4e", 0.3009, 0.1414, 0.9113], ["C", "4e", 0.4816, 0.0762, 0.9154], ["O", "4e", 0.0746, 0.6596, 0.9097], ["O", "4e", 0.1842, 0.0263, 0.9448], ["O", "4e", 0.2736, 0.1945, 0.3725]], "relaxed_in": "r²SCAN+U+rVV10 (U = 1.7 eV on Mn)", "starting_structure": "a measured one from the Crystallography Open Database"}, "values": {"gap_slope_with_pressure_meV_per_GPa": -28.9, "gap_slope_with_log_volume_eV": 1.15, "least_direct_gap_slope_with_log_volume_eV": null, "log_moment_slope_with_log_volume": 0.03, "hydrostatic_bulk_modulus_GPa": 39.9}, "ground_state": {"method": "r²SCAN+U+rVV10", "program": "dft", "energy_above_hull_meV_per_atom": 76, "band_gap_eV": 3.49, "magnetic_order": "antiferromagnetic"}, "notes_on_the_results": {"notes": ["With 2% less and more volume (steps of 0.02 in ln V), and the shape and atoms relaxed, in the same magnetic order, the pressure changes by +0.81 and −0.78 GPa, which is a bulk modulus of 39.9 GPa. Each 1% of volume changes a by 0.38%, b by 0.16% and c by 0.46%, and the angles too.", "The r²SCAN+U+rVV10 gap changes by −22 meV when squeezed and by +24 meV when stretched, so dE/d ln V is 1.15 eV and dE/dP is −28.9 meV per GPa.", "The least direct gap changes by −60 meV when squeezed and by +37 meV when stretched. Those make no single slope. The squeezed side alone gives a dE/d ln V of 2.99 eV and the stretched side 1.87, and neither counts as a result.", "The integral of the spin density's size, which is 0.54 μB per atom, changes by −0.06% when squeezed and by +0.06% when stretched, so d ln m/d ln V is 0.03."]}, "run_times": {"this_property": ["r²SCAN+U+rVV10 relaxation in a fixed cell, 9 runs (36 atoms, 120 k-points, spin-polarised): from 48 s (3 steps) to 2.6 min (9 steps) on 16 vCPUs (AMD EPYC), summing to 14 min.", "r²SCAN+U+rVV10 single point with band energies, 3 runs (36 atoms, 120 k-points, bands at 79 k-points, spin-polarised): 38 to 46 s each on 16 vCPUs (AMD EPYC), summing to 2.1 min.", "Together these used 4.4 vCPU-hours."]}}